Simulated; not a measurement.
{"formula": "Cs2TlVF6", "space_group": "R-3m", "property": "band gap", "method": {"name": "HSE06, without phonons or spin–orbit coupling, but for the values that name the coupling", "program": "dft", "known_error": "In our tests on 44 magnetic insulators of 3d metals, HSE06 missed the measured gap, mostly an edge of absorption, by 0.7 eV on average, and was usually too wide."}, "notes": ["The least direct gap is taken within one spin.", "Excitations within a partly filled d shell can absorb light far below this gap.", "That is with the moments along c, and is only an estimate, since a magnet's band edges may be other states in the two methods.", "Coordinates of k are in the reciprocal axes of the conventional cell.", "The remaining notes are on the crystal's structure and ground state.", "r²SCAN+U can choose the wrong magnetic order, or give one to a crystal that really has none.", "With a U, an order of the d orbitals can distort a crystal far more than it really does."], "caution": "The crystal's structure or ground state is in some doubt; see the notes after the results.", "values": {"band_gap_eV": 3.67, "gap_type": "indirect", "valence_top_at": "zone-boundary point k = (0, 0.5, 1)", "conduction_bottom_at": "zone-boundary point k = (0, 0, 1.5)", "least_direct_gap_eV": 3.71, "least_direct_gap_at": "zone-boundary point k = (0, 0, 1.5)", "band_gap_with_spin_orbit_eV": 3.66, "sizes_of_the_largest_moments_within_atomic_spheres_μB": {"V": 1.55}}, "structure": {"cell": {"a": 6.513, "c": 16.058}, "sites": [["Cs", "6c", 0, 0, 0.249], ["Tl", "3a", 0, 0, 0], ["V", "3b", 0, 0, 0.5], ["F", "18h", 0.141, 0.859, 0.5702]], "relaxed_in": "r²SCAN+U (U = 1 eV on V)", "starting_structure": "a measured one from the Crystallography Open Database"}, "ground_state": {"method": "r²SCAN+U", "program": "dft", "energy_above_hull_meV_per_atom": 0, "band_gap_eV": 1.87, "band_gap_with_spin_orbit_eV": 1.86, "magnetic_order": "ferromagnetic", "kind_of_order_is_decided_in_this_method": false}, "notes_on_the_results": {"notes": ["Both edges belong to the majority spin.", "The gap with spin–orbit coupling is HSE06's, less the 0.01 eV that the coupling takes from the gap in r²SCAN+U on this structure.", "The remaining notes are on the crystal's structure and ground state.", "The crystal's structure is within 0.1 Å of space group Fm-3m.", "The crystal's relaxation began in space group Fm-3m with 10 atoms in the primitive cell, and didn't keep that symmetry.", "The magnetic order is undecided, since the lowest states are too close to rank with confidence."]}, "run_times": {"this_property": ["HSE06 single point with band energies (10 atoms, 50 k-points, bands at 3 k-points, spin-polarised): 29 s on 16 vCPUs (AMD EPYC)."]}}